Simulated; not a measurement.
{"formula": "Na3MoO4Cl", "space_group": "P4/nmm", "property": "the gap in a hybrid made for molecules, with unscreened exchange at long range", "method": {"name": "a long-range corrected hybrid, starting from the crystal as relaxed in r²SCAN", "program": "dft", "settings": {"hybrid": "CAM-B3LYP"}, "run_in": "CAM-B3LYP", "as_run": ["The DFT code calculated the crystal as relaxed in r²SCAN, with no atom moved, in CAM-B3LYP, which has 19% exact exchange at short range and 65% at long range, with parameters fitted to molecules."], "in_general": "CAM-B3LYP (Yanai et al., 2004) and LC-ωPBE (Vydrov and Scuseria, 2006) lack a crystal's screening. Spin–orbit coupling and zero-point motion are left out. Allowing for those, in our tests CAM-B3LYP's gaps were 1 to 3 eV too wide in semiconductors and main-group oxides, and LC-ωPBE's 4 to 5, reaching 5 and 7 with partly filled d shells. CAM-B3LYP was within about 1 eV in alkali halides and alkaline-earth fluorides. The DFT code gives the levels and the moments. Our own scripts find the band edges, taking levels between the k-mesh's points from a like hybrid of shorter range."}, "notes": ["The DFT code calculated the crystal as relaxed in r²SCAN, with no atom moved, in CAM-B3LYP, which has 19% exact exchange at short range and 65% at long range, with parameters fitted to molecules."], "values": {"band_gap_by_CAM-B3LYP_in_eV": 9.08}, "structure": {"origin_choice": 2, "cell": {"a": 7.456, "c": 5.304}, "sites": [["Na", "2c", 0.25, 0.25, 0.3566], ["Na", "4d", 0, 0, 0], ["Mo", "2b", 0.75, 0.25, 0.5], ["O", "8i", 0.25, 0.5602, 0.299], ["Cl", "2c", 0.25, 0.25, 0.8415]], "relaxed_in": "r²SCAN", "starting_structure": "a measured one from the Crystallography Open Database"}, "notes_on_the_results": {"notes": ["Band gap (CAM-B3LYP): 9.08 eV, indirect, from R to Γ. The least direct gap is 9.12 eV, at Γ. r²SCAN's own gap is 4.80 eV, from Z to Γ, and its least direct gap is 4.82 eV."]}, "run_times": {"this_calculation": ["CAM-B3LYP single point (18 atoms, 16 k-points): 15 s on 16 vCPUs (AMD EPYC).", "The DFT code, double-range-separated hybrid single point with band energies (18 atoms, 16 k-points, bands at 1 k-point): 31 s on 16 vCPUs (Intel Xeon).", "Together these used 12 vCPU-minutes."]}}